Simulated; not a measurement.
{"pair": "Al–Cl", "atomic_numbers": [13, 17], "series": ["Short-range repulsion between Al and another atom", "Short-range repulsion between Cl and another atom"], "about": "The energy of two neutral atoms as they're pushed together, over that of the separate atoms in the same method. It sets how an ion scatters and slows in plasma etching, sputtering and implantation. Each value is that of the lowest electronic state found with the nuclei at rest. A real collision can be too fast to stay in that state, and can eject electrons, and in a solid the neighbours change the last few eV.", "method": "All-electron calculations in PySCF, spin-unrestricted, with scalar relativity (spin-free X2C), Gaussian nuclei, density fitting and no spin–orbit coupling. The basis is Dyall's uncontracted all-electron triple-zeta one, to which we added even-tempered diffuse functions, and d and f functions in its gaps. It has no counterpoise correction. Of the functionals, r²SCAN is the main one, and only ωB97M-V has a term for dispersion.", "search": "At each distance r²SCAN searched the spins and the numbers of filled σ, π, δ and φ orbitals, in the like double-zeta basis, with real orbitals and the symmetry C2v. It moved one electron at a time, tried the neighbouring distances' configurations and orbitals, and tried opposite spins on the two atoms. The other methods ranked up to twelve of its configurations within 2 eV of its lowest, in that basis. Its own lowest few and each of theirs were then run in the triple-zeta basis, where each method gives its lowest. They all start from r²SCAN's orbitals, so they can miss a state that it puts higher or lacks, as where Hartree–Fock would part the two spins further, or slide into another of the same symmetry. No solution's stability was tested, so one may be a saddle point, and too high. For each free atom, up to eight within 2 eV were run in every method. A d-block atom was also run from every high-spin filling of its s and d orbitals, and of their hybrids. Under about 100 eV, Hartree–Fock then made a like search of its own for the pair, and gives the lower of its two results. MP2 and CCSD(T) weren't run on that search's states.", "correlated_methods": "CCSD(T) is unrestricted MP2 in the triple-zeta basis, plus the difference between CCSD(T) and MP2 in the double-zeta one, without its highest empty orbitals. For the pair it's the lowest over the configurations that are lowest in r²SCAN, ωB97M-V or MP2. A run with an amplitude over 0.6 has broken down, and isn't counted, for the pair or for an atom. CCSD(T) also needs the same Hartree–Fock determinant in both bases. So under 100 eV it isn't given where a jump in the difference between their MP2 correlation energies suggests otherwise, as at about 0.2% of points. MP2 and CCSD(T) correlate all 30 electrons.", "formulas": "ZBL, Kr–C and Molière aren't calculations of this pair. They're the general screened Coulomb formulas that simulators of sputtering and implantation use, with the last two on Firsov's screening length, as in SDTrimSP's manual (Mutzke et al., report IPP 2019-02).", "numerical_checks": "A sample of 89 pairs was searched again, about twice as widely. Atoms with open d shells are the hardest to search, and there is one such atom in 39 of those pairs, and two in 14. Of the sample's 1845 distances, the second search was over 0.05 eV lower at 5 (at worst by 0.08 eV, for Mg–La at 2.2 Å, or 4% of its energy of 2.11 eV), and the first at 4 (at worst by 0.12 eV, for Br–Zr at 2 Å, or 7.1% of its energy of -1.67 eV). At 24 test geometries of 12 pairs, a much finer grid, exact integrals on the same density, and dropping fewer nearly dependent functions each moved r²SCAN's repulsion by at most 0.004 eV, and at most 0.7%.", "lab_check": "This sort of pair hasn't been checked against measurements, which we have only for pairs of noble gases. Pairs of noble gases missed our check against 26 curves of 14 pairs, which were fitted to the scattering of fast beams between 1954 and 1974, and mostly come from one review (Leonas, Sov. Phys. Usp. 15, 266 (1973)). At the middles of those curves, from 0.4 to 78 eV, r²SCAN's closest approach is off by a mean 5.4% (the mark was 5%, the signed mean is +3.7% and the worst 13%), CCSD(T)'s by 5.4% and the ZBL formula's by 9.7%. In its changes between pairs, of a mean 0.61 Å, r²SCAN is off by 21% (the mark was a third), with the right sign in 219 of the 222 over 0.1 Å.", "free_atoms_in_r²SCAN": {"Al": {"spin": 1, "highest_filled_level_eV": -3.33}, "Cl": {"spin": 1, "highest_filled_level_eV": -8.44}}, "energies_eV": [{"distance_Å": 0.125, "r²SCAN": 11137.9, "LDA": 11121.8, "PBE0": 11137.1, "ωB97M-V": 11141.0, "Hartree–Fock": 11153.7, "MP2": 11140.4, "CCSD(T)": 11142.7, "ZBL": 10652.5, "Kr–C": 11001.1, "Molière": 10526.9}, {"distance_Å": 0.15, "r²SCAN": 8158.3, "LDA": 8143.1, "PBE0": 8157.4, "ωB97M-V": 8161.3, "Hartree–Fock": 8173.0, "MP2": 8161.1, "CCSD(T)": 8163.1, "ZBL": 7751.6, "Kr–C": 8036.1, "Molière": 7701.0}, {"distance_Å": 0.2, "r²SCAN": 4737.9, "LDA": 4725.0, "PBE0": 4736.6, "ωB97M-V": 4739.9, "Hartree–Fock": 4748.5, "MP2": 4739.1, "CCSD(T)": 4740.5, "ZBL": 4508.6, "Kr–C": 4733.1, "Molière": 4557.2}, {"distance_Å": 0.25, "r²SCAN": 2978.1, "LDA": 2966.8, "PBE0": 2976.7, "ωB97M-V": 2979.3, "Hartree–Fock": 2986.2, "MP2": 2978.2, "CCSD(T)": 2979.2, "ZBL": 2845.0, "Kr–C": 3037.1, "Molière": 2955.8}, {"distance_Å": 0.3, "r²SCAN": 2006.5, "LDA": 1996.7, "PBE0": 2005.4, "ωB97M-V": 2007.7, "Hartree–Fock": 2012.9, "MP2": 2006.8, "CCSD(T)": 2007.6, "ZBL": 1895.7, "Kr–C": 2060.2, "Molière": 2041.5}, {"distance_Å": 0.35, "r²SCAN": 1438.2, "LDA": 1428.8, "PBE0": 1437.0, "ωB97M-V": 1439.1, "Hartree–Fock": 1444.7, "MP2": 1438.6, "CCSD(T)": 1439.5, "ZBL": 1314.7, "Kr–C": 1453.1, "Molière": 1475.5}, {"distance_Å": 0.4, "r²SCAN": 1081.1, "LDA": 1073.1, "PBE0": 1080.5, "ωB97M-V": 1081.8, "Hartree–Fock": 1089.2, "MP2": 1082.0, "CCSD(T)": 1082.9, "ZBL": 940.7, "Kr–C": 1055.2, "Molière": 1102.8}, {"distance_Å": 0.45, "r²SCAN": 798.3, "LDA": 792.1, "PBE0": 797.7, "ωB97M-V": 798.9, "Hartree–Fock": 803.7, "MP2": 798.6, "CCSD(T)": 799.2, "ZBL": 690.2, "Kr–C": 784.0, "Molière": 845.4}, {"distance_Å": 0.5, "r²SCAN": 588.1, "LDA": 583.1, "PBE0": 587.7, "ωB97M-V": 588.7, "Hartree–Fock": 592.3, "MP2": 588.1, "CCSD(T)": 588.6, "ZBL": 517.1, "Kr–C": 593.4, "Molière": 660.7}, {"distance_Å": 0.6, "r²SCAN": 336.7, "LDA": 332.9, "PBE0": 336.4, "ωB97M-V": 336.8, "Hartree–Fock": 339.7, "MP2": 335.9, "CCSD(T)": 336.3, "ZBL": 305.1, "Kr–C": 355.6, "Molière": 420.6}, {"distance_Å": 0.7, "r²SCAN": 206.7, "LDA": 203.6, "PBE0": 206.5, "ωB97M-V": 206.7, "Hartree–Fock": 209.3, "MP2": 206.1, "CCSD(T)": 206.4, "ZBL": 189.5, "Kr–C": 223.4, "Molière": 278.2}, {"distance_Å": 0.8, "r²SCAN": 134.5, "LDA": 131.9, "PBE0": 134.4, "ωB97M-V": 134.5, "Hartree–Fock": 136.9, "MP2": 134.1, "CCSD(T)": 134.3, "ZBL": 122.3, "Kr–C": 145.6, "Molière": 188.7}, {"distance_Å": 0.9, "r²SCAN": 91.24, "LDA": 89.02, "PBE0": 91.1, "ωB97M-V": 91.19, "Hartree–Fock": 93.38, "MP2": 90.92, "CCSD(T)": 91.11, "ZBL": 81.25, "Kr–C": 97.76, "Molière": 130.3}, {"distance_Å": 1.0, "r²SCAN": 62.64, "LDA": 60.71, "PBE0": 62.5, "ωB97M-V": 62.53, "Hartree–Fock": 64.64, "MP2": 62.35, "CCSD(T)": 62.54, "ZBL": 55.27, "Kr–C": 67.18, "Molière": 91.22}, {"distance_Å": 1.1, "r²SCAN": 41.89, "LDA": 40.15, "PBE0": 41.74, "ωB97M-V": 41.72, "Hartree–Fock": 43.78, "MP2": 41.54, "CCSD(T)": 41.76, "ZBL": 38.34, "Kr–C": 47.04, "Molière": 64.54}, {"distance_Å": 1.2, "r²SCAN": 26.47, "LDA": 24.94, "PBE0": 26.34, "ωB97M-V": 26.29, "Hartree–Fock": 28.22, "MP2": 26.06, "CCSD(T)": 26.32, "ZBL": 27.04, "Kr–C": 33.45, "Molière": 46.05}, {"distance_Å": 1.3, "r²SCAN": 15.41, "LDA": 14.1, "PBE0": 15.34, "ωB97M-V": 15.24, "Hartree–Fock": 17.02, "MP2": 15.01, "CCSD(T)": 15.28, "ZBL": 19.35, "Kr–C": 24.08, "Molière": 33.09}, {"distance_Å": 1.4, "r²SCAN": 7.809, "LDA": 6.688, "PBE0": 7.782, "ωB97M-V": 7.66, "Hartree–Fock": 9.306, "MP2": 7.443, "CCSD(T)": 7.717, "ZBL": 14.04, "Kr–C": 17.51, "Molière": 23.92}, {"distance_Å": 1.5, "r²SCAN": 2.737, "LDA": 1.771, "PBE0": 2.748, "ωB97M-V": 2.604, "Hartree–Fock": 4.143, "MP2": 2.418, "CCSD(T)": 2.683, "ZBL": 10.3, "Kr–C": 12.84, "Molière": 17.38}, {"distance_Å": 1.6, "r²SCAN": -0.565, "LDA": -1.414, "PBE0": -0.527, "ωB97M-V": -0.688, "Hartree–Fock": 0.774, "MP2": -0.84, "CCSD(T)": -0.585, "ZBL": 7.648, "Kr–C": 9.478, "Molière": 12.69}, {"distance_Å": 1.8, "r²SCAN": -3.94, "LDA": -4.645, "PBE0": -3.875, "ωB97M-V": -4.061, "Hartree–Fock": -2.68, "MP2": -4.146, "CCSD(T)": -3.911, "ZBL": 4.344, "Kr–C": 5.25, "Molière": 6.836}], "closest_approach": {"about": "The turning point of a head-on collision with that energy in the centre-of-mass frame, by interpolating each method's energies.", "values": [{"energy_eV": 1, "distance_Å": {"r²SCAN": 1.547, "LDA": 1.52, "PBE0": 1.548, "ωB97M-V": 1.543, "Hartree–Fock": 1.592, "MP2": 1.538, "CCSD(T)": 1.546, "ZBL": 2.387, "Kr–C": 2.389, "Molière": 2.445}, "formulas'_errors_in_%_of_r²SCAN's_distance": {"ZBL": 54.3, "Kr–C": 54.4, "Molière": 58.1}, "of_the_methods_but_Hartree–Fock": {"spread_in_%_of_r²SCAN's_distance": 1.8, "against_ZBL": "all stop the atoms closer together"}}, {"energy_eV": 3, "distance_Å": {"r²SCAN": 1.494, "LDA": 1.471, "PBE0": 1.494, "ωB97M-V": 1.49, "Hartree–Fock": 1.529, "MP2": 1.486, "CCSD(T)": 1.492, "ZBL": 1.939, "Kr–C": 1.995, "Molière": 2.073}, "formulas'_errors_in_%_of_r²SCAN's_distance": {"ZBL": 29.8, "Kr–C": 33.6, "Molière": 38.8}, "of_the_methods_but_Hartree–Fock": {"spread_in_%_of_r²SCAN's_distance": 1.6, "against_ZBL": "all stop the atoms closer together"}}, {"energy_eV": 10, "distance_Å": {"r²SCAN": 1.367, "LDA": 1.35, "PBE0": 1.366, "ωB97M-V": 1.365, "Hartree–Fock": 1.389, "MP2": 1.362, "CCSD(T)": 1.365, "ZBL": 1.51, "Kr–C": 1.582, "Molière": 1.676}, "formulas'_errors_in_%_of_r²SCAN's_distance": {"ZBL": 10.5, "Kr–C": 15.8, "Molière": 22.6}, "of_the_methods_but_Hartree–Fock": {"spread_in_%_of_r²SCAN's_distance": 1.2, "against_ZBL": "all stop the atoms closer together"}}, {"energy_eV": 30, "distance_Å": {"r²SCAN": 1.174, "LDA": 1.163, "PBE0": 1.173, "ωB97M-V": 1.173, "Hartree–Fock": 1.187, "MP2": 1.171, "CCSD(T)": 1.173, "ZBL": 1.17, "Kr–C": 1.233, "Molière": 1.33}, "formulas'_errors_in_%_of_r²SCAN's_distance": {"ZBL": -0.4, "Kr–C": 5.0, "Molière": 13.3}, "of_the_methods_but_Hartree–Fock": {"spread_in_%_of_r²SCAN's_distance": 0.9, "against_ZBL": "they disagree on the sign"}}, {"energy_eV": 100, "distance_Å": {"r²SCAN": 0.876, "LDA": 0.87, "PBE0": 0.876, "ωB97M-V": 0.876, "Hartree–Fock": 0.882, "MP2": 0.875, "CCSD(T)": 0.876, "ZBL": 0.848, "Kr–C": 0.894, "Molière": 0.974}, "formulas'_errors_in_%_of_r²SCAN's_distance": {"ZBL": -3.1, "Kr–C": 2.1, "Molière": 11.2}, "of_the_methods_but_Hartree–Fock": {"spread_in_%_of_r²SCAN's_distance": 0.7, "against_ZBL": "all stop the atoms farther apart"}}, {"energy_eV": 300, "distance_Å": {"r²SCAN": 0.623, "LDA": 0.62, "PBE0": 0.622, "ωB97M-V": 0.623, "Hartree–Fock": 0.624, "MP2": 0.622, "CCSD(T)": 0.622, "ZBL": 0.603, "Kr–C": 0.636, "Molière": 0.681}, "formulas'_errors_in_%_of_r²SCAN's_distance": {"ZBL": -3.1, "Kr–C": 2.1, "Molière": 9.4}, "of_the_methods_but_Hartree–Fock": {"spread_in_%_of_r²SCAN's_distance": 0.4, "against_ZBL": "all stop the atoms farther apart"}}, {"energy_eV": 1000, "distance_Å": {"r²SCAN": 0.4131, "LDA": 0.4118, "PBE0": 0.413, "ωB97M-V": 0.4132, "Hartree–Fock": 0.4143, "MP2": 0.4132, "CCSD(T)": 0.4134, "ZBL": 0.3906, "Kr–C": 0.4088, "Molière": 0.4179}, "formulas'_errors_in_%_of_r²SCAN's_distance": {"ZBL": -5.5, "Kr–C": -1.0, "Molière": 1.2}, "of_the_methods_but_Hartree–Fock": {"spread_in_%_of_r²SCAN's_distance": 0.4, "against_ZBL": "all stop the atoms farther apart"}}, {"energy_eV": 3000, "distance_Å": {"r²SCAN": 0.2491, "LDA": 0.2487, "PBE0": 0.2491, "ωB97M-V": 0.2492, "Hartree–Fock": 0.2495, "MP2": 0.2491, "CCSD(T)": 0.2492, "ZBL": 0.2439, "Kr–C": 0.2515, "Molière": 0.2481}, "formulas'_errors_in_%_of_r²SCAN's_distance": {"ZBL": -2.1, "Kr–C": 0.9, "Molière": -0.4}, "of_the_methods_but_Hartree–Fock": {"spread_in_%_of_r²SCAN's_distance": 0.2, "against_ZBL": "all stop the atoms farther apart"}}]}, "momentum_transfer_cross_section": {"about": "The classical scattering integral of 1 − cos θ over the impact area, at that energy in the centre-of-mass frame, by our own quadrature. A calculated curve counts only where it's positive, so the pair's attraction is left out. The nuclear stopping is the energy that the moving atom loses to one at rest, integrated over the impact area, and so is that area times half its loss in a head-on collision. It's for the elements' mean masses, and leaves out electronic stopping.", "values": [{"energy_eV": 100, "area_Å²": {"r²SCAN": 3.03, "LDA": 2.99, "PBE0": 3.03, "ωB97M-V": 3.03, "Hartree–Fock": 3.08, "MP2": 3.03, "CCSD(T)": 3.03, "ZBL": 2.78, "Kr–C": 3.1, "Molière": 3.67}, "formulas'_errors_in_%_of_r²SCAN's_area": {"ZBL": -8.2, "Kr–C": 2.2, "Molière": 20.9}, "nuclear_stopping": {"Al on Cl": {"energy_in_the_laboratory_eV": 176, "eV_Å²": {"r²SCAN": 262.0, "ZBL": 241.0}}, "Cl on Al": {"energy_in_the_laboratory_eV": 231, "eV_Å²": {"r²SCAN": 344.0, "ZBL": 316.0}}}}, {"energy_eV": 300, "area_Å²": {"r²SCAN": 1.58, "LDA": 1.56, "PBE0": 1.58, "ωB97M-V": 1.58, "Hartree–Fock": 1.59, "MP2": 1.58, "CCSD(T)": 1.58, "ZBL": 1.47, "Kr–C": 1.63, "Molière": 1.92}, "formulas'_errors_in_%_of_r²SCAN's_area": {"ZBL": -7.1, "Kr–C": 3.2, "Molière": 21.2}, "nuclear_stopping": {"Al on Cl": {"energy_in_the_laboratory_eV": 528, "eV_Å²": {"r²SCAN": 410.0, "ZBL": 381.0}}, "Cl on Al": {"energy_in_the_laboratory_eV": 694, "eV_Å²": {"r²SCAN": 538.0, "ZBL": 500.0}}}}, {"energy_eV": 1000, "area_Å²": {"r²SCAN": 0.717, "LDA": 0.713, "PBE0": 0.717, "ωB97M-V": 0.718, "Hartree–Fock": 0.721, "MP2": 0.717, "CCSD(T)": 0.717, "ZBL": 0.651, "Kr–C": 0.718, "Molière": 0.788}, "formulas'_errors_in_%_of_r²SCAN's_area": {"ZBL": -9.3, "Kr–C": 0.2, "Molière": 9.8}, "nuclear_stopping": {"Al on Cl": {"energy_in_the_laboratory_eV": 1761, "eV_Å²": {"r²SCAN": 620.0, "ZBL": 562.0}}, "Cl on Al": {"energy_in_the_laboratory_eV": 2314, "eV_Å²": {"r²SCAN": 814.0, "ZBL": 739.0}}}}, {"energy_eV": 3000, "area_Å²": {"r²SCAN": 0.293, "LDA": 0.291, "PBE0": 0.293, "ωB97M-V": 0.293, "Hartree–Fock": 0.294, "MP2": 0.293, "CCSD(T)": 0.293, "ZBL": 0.273, "Kr–C": 0.296, "Molière": 0.299}, "formulas'_errors_in_%_of_r²SCAN's_area": {"ZBL": -6.6, "Kr–C": 1.0, "Molière": 2.0}, "nuclear_stopping": {"Al on Cl": {"energy_in_the_laboratory_eV": 5283, "eV_Å²": {"r²SCAN": 759.0, "ZBL": 709.0}}, "Cl on Al": {"energy_in_the_laboratory_eV": 6942, "eV_Å²": {"r²SCAN": 998.0, "ZBL": 932.0}}}}]}, "electronic_states": {"about": "In r²SCAN. The screening is the energy as a share of the bare nuclei's repulsion. The spin is the excess of electrons with one spin over those with the other, or 2S. Where S² is well over S(S + 1), the determinant mixes several spin states, and its spin needn't be the true ground state's. Other methods' spins are given where their lowest configuration's differs. A dipole is positive if the second atom's end is. The next configuration's energy is over the lowest's, and is given only where one that was run lies within 1 eV. It has to differ in its numbers of σ, π, δ or φ electrons, or of doubly filled orbitals.", "values": [{"distance_Å": 0.125, "screening": 0.437, "electrons": "14 σ, 12 π, 4 δ", "spin": 0, "S²": 0.0, "highest_filled_level_eV": -4.68, "dipole_D": 2.24, "starts_tried": 4}, {"distance_Å": 0.15, "screening": 0.385, "electrons": "14 σ, 12 π, 4 δ", "spin": 0, "S²": 0.0, "highest_filled_level_eV": -5.14, "dipole_D": 2.31, "starts_tried": 5}, {"distance_Å": 0.2, "screening": 0.298, "electrons": "14 σ, 12 π, 4 δ", "spin": 0, "S²": 0.0, "highest_filled_level_eV": -5.83, "dipole_D": 2.54, "starts_tried": 7}, {"distance_Å": 0.25, "screening": 0.234, "electrons": "14 σ, 12 π, 4 δ", "spin": 0, "S²": 0.0, "highest_filled_level_eV": -6.29, "dipole_D": 2.71, "starts_tried": 10}, {"distance_Å": 0.3, "screening": 0.189, "electrons": "15 σ, 12 π, 3 δ", "spin": 2, "S²": 2.01, "highest_filled_level_eV": -5.95, "dipole_D": 2.46, "next_configuration_eV": 0.2, "starts_tried": 13}, {"distance_Å": 0.35, "screening": 0.158, "electrons": "15 σ, 12 π, 3 δ", "spin": 2, "S²": 2.0, "highest_filled_level_eV": -5.97, "dipole_D": -1.49, "next_configuration_eV": 0.65, "starts_tried": 16}, {"distance_Å": 0.4, "screening": 0.136, "electrons": "16 σ, 12 π, 2 δ", "spin": 2, "S²": 2.01, "highest_filled_level_eV": -7.23, "dipole_D": -0.35, "starts_tried": 17}, {"distance_Å": 0.45, "screening": 0.113, "electrons": "17 σ, 12 π, 1 δ", "spin": 2, "S²": 2.0, "highest_filled_level_eV": -5.44, "dipole_D": -0.31, "starts_tried": 20}, {"distance_Å": 0.5, "screening": 0.0924, "electrons": "17 σ, 12 π, 1 δ", "spin": 2, "S²": 2.0, "highest_filled_level_eV": -4.91, "dipole_D": -0.5, "starts_tried": 14}, {"distance_Å": 0.6, "screening": 0.0635, "electrons": "17 σ, 12 π, 1 δ", "spin": 2, "S²": 2.0, "highest_filled_level_eV": -3.42, "dipole_D": -0.48, "spin_in_other_methods": {"LDA": 0, "PBE0": 0, "ωB97M-V": 0, "Hartree–Fock": 0, "MP2": 0, "CCSD(T)": 0}, "next_configuration_eV": 0.02, "starts_tried": 13}, {"distance_Å": 0.7, "screening": 0.0455, "electrons": "18 σ, 12 π", "spin": 0, "S²": 0.0, "highest_filled_level_eV": -4.05, "dipole_D": 2.01, "next_configuration_eV": 0.99, "starts_tried": 11}, {"distance_Å": 0.8, "screening": 0.0338, "electrons": "18 σ, 12 π", "spin": 0, "S²": 0.0, "highest_filled_level_eV": -3.72, "dipole_D": 2.47, "starts_tried": 12}, {"distance_Å": 0.9, "screening": 0.0258, "electrons": "18 σ, 12 π", "spin": 0, "S²": 0.0, "highest_filled_level_eV": -3.65, "dipole_D": 2.67, "starts_tried": 12}, {"distance_Å": 1.0, "screening": 0.0197, "electrons": "18 σ, 12 π", "spin": 0, "S²": 0.0, "highest_filled_level_eV": -3.83, "dipole_D": 2.67, "starts_tried": 8}, {"distance_Å": 1.1, "screening": 0.0145, "electrons": "18 σ, 12 π", "spin": 0, "S²": 0.0, "highest_filled_level_eV": -4.16, "dipole_D": 2.62, "starts_tried": 7}, {"distance_Å": 1.2, "screening": 0.00998, "electrons": "18 σ, 12 π", "spin": 0, "S²": 0.0, "highest_filled_level_eV": -4.46, "dipole_D": 2.57, "starts_tried": 7}, {"distance_Å": 1.3, "screening": 0.0063, "electrons": "18 σ, 12 π", "spin": 0, "S²": 0.0, "highest_filled_level_eV": -4.68, "dipole_D": 2.47, "starts_tried": 7}, {"distance_Å": 1.4, "screening": 0.00344, "electrons": "18 σ, 12 π", "spin": 0, "S²": 0.0, "highest_filled_level_eV": -4.85, "dipole_D": 2.29, "starts_tried": 7}, {"distance_Å": 1.5, "screening": 0.00129, "electrons": "18 σ, 12 π", "spin": 0, "S²": 0.0, "highest_filled_level_eV": -5.01, "dipole_D": 2.01, "starts_tried": 7}, {"distance_Å": 1.6, "screening": -0.000284, "electrons": "18 σ, 12 π", "spin": 0, "S²": 0.0, "highest_filled_level_eV": -5.18, "dipole_D": 1.65, "starts_tried": 7}, {"distance_Å": 1.8, "screening": -0.00223, "electrons": "18 σ, 12 π", "spin": 0, "S²": 0.0, "highest_filled_level_eV": -5.55, "dipole_D": 0.69, "starts_tried": 7}]}, "convergence_with_the_basis": [{"distance_Å": 0.25, "r²SCAN_eV": {"double_zeta": 3004.0, "triple_zeta": 2978.1, "quadruple_zeta": 2976.5}, "triple_over_quadruple_in_%": 0.1}, {"distance_Å": 0.6, "r²SCAN_eV": {"double_zeta": 338.9, "triple_zeta": 336.7, "quadruple_zeta": 336.6}, "triple_over_quadruple_in_%": 0.0}, {"distance_Å": 1.2, "r²SCAN_eV": {"double_zeta": 26.7, "triple_zeta": 26.47, "quadruple_zeta": 26.45}, "triple_over_quadruple_in_%": 0.1}, {"distance_Å": 1.5, "r²SCAN_eV": {"double_zeta": 2.846, "triple_zeta": 2.737, "quadruple_zeta": 2.73}, "triple_over_quadruple_in_%": 0.3}], "against_VASP": {"about": "How close VASP's PAW files can come. These are other runs than those above: r²SCAN without spin and with Fermi smearing of 0.3 eV, for the pair and its atoms, so that both codes treat spin and occupations alike. The values are free energies. VASP had its PBE-made files, a cubic box of 11 Å and the stated cutoff. Its error is against PySCF with all electrons, and includes those of its frozen cores, its overlapping spheres, its cutoff and its box, and that of PySCF's basis. The box's reached 3.5% in tests with Cs, at 3 eV. VASP's error is given as a percentage only where the all-electron repulsion is over 3 eV. A null is a run that didn't converge or finish, as VASP's may not where its spheres overlap far.", "values": [{"distance_Å": 0.7, "all_electrons_eV": 207.0, "VASP_eV": {"Al and Cl at 400 eV": 166.8, "Al_sv_GW and Cl_h at 900 eV": 156.3}, "error_in_%": {"Al and Cl at 400 eV": -19.4, "Al_sv_GW and Cl_h at 900 eV": -24.5}}, {"distance_Å": 0.8, "all_electrons_eV": 134.9, "VASP_eV": {"Al and Cl at 400 eV": 123.9, "Al_sv_GW and Cl_h at 900 eV": 105.6}, "error_in_%": {"Al and Cl at 400 eV": -8.2, "Al_sv_GW and Cl_h at 900 eV": -21.7}}, {"distance_Å": 0.9, "all_electrons_eV": 91.66, "VASP_eV": {"Al and Cl at 400 eV": 93.01, "Al_sv_GW and Cl_h at 900 eV": 80.39}, "error_in_%": {"Al and Cl at 400 eV": 1.5, "Al_sv_GW and Cl_h at 900 eV": -12.3}}, {"distance_Å": 1.0, "all_electrons_eV": 63.06, "VASP_eV": {"Al and Cl at 400 eV": 66.65, "Al_sv_GW and Cl_h at 900 eV": 60.85}, "error_in_%": {"Al and Cl at 400 eV": 5.7, "Al_sv_GW and Cl_h at 900 eV": -3.5}}, {"distance_Å": 1.1, "all_electrons_eV": 42.32, "VASP_eV": {"Al and Cl at 400 eV": 44.25, "Al_sv_GW and Cl_h at 900 eV": 42.52}, "error_in_%": {"Al and Cl at 400 eV": 4.6, "Al_sv_GW and Cl_h at 900 eV": 0.5}}, {"distance_Å": 1.2, "all_electrons_eV": 26.91, "VASP_eV": {"Al and Cl at 400 eV": 27.54, "Al_sv_GW and Cl_h at 900 eV": 27.18}, "error_in_%": {"Al and Cl at 400 eV": 2.3, "Al_sv_GW and Cl_h at 900 eV": 1.0}}, {"distance_Å": 1.3, "all_electrons_eV": 15.85, "VASP_eV": {"Al and Cl at 400 eV": 15.97, "Al_sv_GW and Cl_h at 900 eV": 16.0}, "error_in_%": {"Al and Cl at 400 eV": 0.7, "Al_sv_GW and Cl_h at 900 eV": 0.9}}, {"distance_Å": 1.4, "all_electrons_eV": 8.247, "VASP_eV": {"Al and Cl at 400 eV": 8.22, "Al_sv_GW and Cl_h at 900 eV": 8.319}, "error_in_%": {"Al and Cl at 400 eV": -0.3, "Al_sv_GW and Cl_h at 900 eV": 0.9}}, {"distance_Å": 1.5, "all_electrons_eV": 3.175, "VASP_eV": {"Al and Cl at 400 eV": 3.121, "Al_sv_GW and Cl_h at 900 eV": 3.209}, "error_in_%": {"Al and Cl at 400 eV": -1.7, "Al_sv_GW and Cl_h at 900 eV": 1.1}}, {"distance_Å": 1.6, "all_electrons_eV": -0.127, "VASP_eV": {"Al and Cl at 400 eV": -0.181, "Al_sv_GW and Cl_h at 900 eV": -0.111}}, {"distance_Å": 1.8, "all_electrons_eV": -3.502, "VASP_eV": {"Al and Cl at 400 eV": -3.548, "Al_sv_GW and Cl_h at 900 eV": -3.5}}, {"distance_Å": 2.0, "all_electrons_eV": -4.622, "VASP_eV": {"Al and Cl at 400 eV": -4.655, "Al_sv_GW and Cl_h at 900 eV": -4.633}}]}, "run_times": ["a free atom's levels in PySCF, in r²SCAN and then Hartree–Fock, to choose its frozen core, 2 runs (1 atoms): 2 s each on 16 vCPUs (AMD EPYC).", "all-electron runs of a free atom in PySCF: a search of its configurations in r²SCAN, and then LDA, PBE0, ωB97M-V, Hartree–Fock, MP2 and CCSD(T), 2 runs (1 atoms): 9 to 30 s each on 16 vCPUs (AMD EPYC).", "all-electron runs of the pair at each distance in PySCF: a search of its configurations in r²SCAN, and then LDA, PBE0, ωB97M-V, Hartree–Fock, MP2 and CCSD(T) (2 atoms): 2,469 s on 16 vCPUs (AMD EPYC).", "a search of the pair's configurations, in all-electron Hartree–Fock in PySCF (2 atoms): 32 s on 16 vCPUs (AMD EPYC).", "all-electron r²SCAN single points without spin in PySCF, of the pair and its atoms (2 atoms): 35 s on 16 vCPUs (AMD EPYC)."]}